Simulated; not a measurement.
{"formula": "Ni2HfAl", "space_group": "Fm-3m", "property": "relaxed structure and ground state", "method": {"name": "PBE0", "program": "dft", "in_general": "The crystal is relaxed with density functional theory in a plane-wave PAW code, using PBE0, a hybrid functional with a quarter of exact exchange, with spin. DFT starts from a learned potential's guess (PET-MAD or PET-OMat) where that lies near the starting structure, and from the starting structure too where the guess goes far. A few collinear magnetic orders are tried wherever a moment survives, and the relaxation keeps the starting symmetry unless such an order lowers it. All this is at 0 K, for perfectly ordered crystals, without zero-point energy, spin–orbit coupling, a Hubbard U or long-range dispersion forces. Here r²SCAN relaxes each crystal first and searches its magnetic orders. PBE0 then relaxes it again on a coarser k-mesh, and its energy is corrected to the usual mesh by the change that r²SCAN shows between the two. In HSE06, where we tested it, that leaves an error of about 2 meV per atom in an insulator, and up to 20 in a metal. Where both functionals give a crystal no moments and a gap of over 0.15 eV, and r²SCAN shows that the coarser mesh displaces its structure, that is corrected in the same way.", "caveats": ["Elemental Ni's magnetic order and energy are in doubt, since its d orbitals have several states. In our tests in HSE06, a ferromagnet of lower symmetry lay 0.05 eV per atom below the cubic one that was compared."]}, "notes": ["PBE0 began from r²SCAN's result, and ran on a coarser k-mesh. Its energy is corrected to the usual mesh by the change that r²SCAN shows between the two, which in a metal leaves it uncertain by 5 to 20 meV per atom.", "Elemental Ni's magnetic order and energy are in doubt, since its d orbitals have several states. In our tests in HSE06, a ferromagnet of lower symmetry lay 0.05 eV per atom below the cubic one that was compared."], "values": {"volume_Å3_per_atom": 13.86, "density_g_per_cm3": 9.67, "formation_energy_eV_per_atom": -0.636, "band_gap_eV": 0.0, "magnetic_order": "none"}, "structure": {"cell": {"a": 6.053}, "sites": [["Ni", "8c", 0.25, 0.25, 0.25], ["Hf", "4a", 0, 0, 0], ["Al", "4b", 0.5, 0.5, 0.5]], "relaxed_in": "PBE0", "starting_structure": "a calculated one from the Materials Project", "before_relaxation": {"space_group": "Fm-3m", "cell": {"a": 6.03}, "sites": [["Ni", "8c", 0.25, 0.25, 0.25], ["Hf", "4a", 0, 0, 0], ["Al", "4b", 0.5, 0.5, 0.5]]}}, "notes_on_the_results": {"notes": ["Relaxed Ni₂HfAl: space group Fm-3m, 4 atoms in the primitive cell, 13.86 Å³ per atom, 9.67 g/cm³", "Neighbours: Ni has 4 Al at 2.62 Å, 4 Hf at 2.62 Å and 6 Ni at 3.03 Å. Hf has 8 Ni at 2.62 Å and 6 Al at 3.03 Å. Al has 8 Ni at 2.62 Å and 6 Hf at 3.03 Å.", "Formation energy: −0.636 eV per atom, from fcc Ni (space group Fm-3m, antiferromagnetic in the lowest state that our search found in PBE0, unlike the real metal), hcp Hf (space group P6_3/mmc) and fcc Al (space group Fm-3m).", "Magnetism: no moments. No lower state with moments came from a search in r²SCAN, or from a start with high spins in PBE0.", "r²SCAN had relaxed the crystal to 13.79 Å³ per atom.", "Band gap (PBE0): none, so it is a metal."]}, "run_times": {"this_calculation": ["r²SCAN single point, 17 runs: from 3 s (4 atoms, 6×6×6 k-mesh, spin-polarised) to 17 s (8 atoms, 256 k-points, spin-polarised, light settings) on 4 vCPUs, summing to 1.9 min.", "r²SCAN relaxation, 2 runs (4 atoms): 4 s (9×9×9 k-mesh, 3 steps) and 7 s (16×16×16 k-mesh, 4 steps) on 4 vCPUs.", "PBE0 single point, 3 runs (4 atoms, 432 k-points): from 20 s to 3.7 min (spin-polarised) on 16 vCPUs, summing to 5.3 min.", "PBE0 relaxation (4 atoms, 432 k-points, 4 steps): 58 s on 16 vCPUs (AMD EPYC).", "Together these used 1.8 vCPU-hours."]}}